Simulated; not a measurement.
{"material": "amorphous SiO₂/largely crystalline HfO₂ with an oxide layer of 75% Po and 25% In", "family": "dipole layers between amorphous silica and largely crystalline hafnia", "design": {"dopant": "Po", "codopant": "In", "share": 25}, "added_cations_1e14_per_cm2": {"In": 1.81, "Po": 5.44}, "method": "Learned potentials made this structure. NEP89 quenched the two films, and PET-MAD relaxed them, and then, with every mass set to 25 u, melted the middle of the stack at 5000 K, held it at 3200 K for 4.5 ps, cooled it to 1400 K in 9 ps and then to 100 K, and relaxed it. r²SCAN at 500 eV (PAW, Γ point, dipole correction) then relaxed it for up to 12 steps, towards 0.12 eV/Å. Atoms tagged 0 stayed where the potentials put them, and those tagged 2 moved as one body. The undoped stacks' and crystalline oxides' values were calculated beforehand in the DFT code, with the same PAW files. A threshold shift is the vacuum step of a blank, which is the same stack with a layer of HfO₂, less this stack's.", "check_against_measurements": "This method missed its check: for six elements, differences between mean shifts were 0.32 V off, where 0.25 was allowed and predicting no change gives 0.44. That supports a large change's direction, and not its size. The other quantities are unchecked. No measured shift was compared for In. No measured shift was compared for Po.", "limits": "There is no silicon channel, gate metal or fixed charge, and the layer was put at the interface by hand. The potentials have no explicit long-range electrostatics. PET-MAD's energies favour large dipoles more than r²SCAN's do, so it probably exaggerates differences between layers. The slab's free faces can set its gap. The melt's height is fixed by an assumed volume for each oxide, which the added thickness mostly repeats.", "note": "This is one small glass. Its step scatters from glass to glass by 0.6 to 1.2 V, depending on the layer, so only the mean of many is a prediction. A state's shares are as the DFT code divides it among the atoms, and another division would give other shares.", "zero_of_the_shifts": "The blank only adds HfO₂ to HfO₂, which should shift nothing, yet its vacuum step lies 0.26 ± 0.05 V from that of the stack with no layer, for an unknown cause. So the zero of these shifts is unsure by about that much, and those from the blank were mostly more negative than the measured ones.", "threshold_shift_of_all_cells_V": {"mean": -0.716, "standard_error": 0.068, "cells": 125, "mean_from_the_stack_with_no_layer": -0.455}, "r2SCAN": {"vacuum_step_hafnia_less_silica_eV": -1.184, "slab_gap_eV": 2.453, "highest_filled_state_shares": {"O": 0.88, "Si": 0.0, "Hf": 0.04, "In": 0.0, "Po": 0.08}, "lowest_empty_state_shares": {"O": 0.42, "Si": 0.0, "Hf": 0.04, "In": 0.49, "Po": 0.04}, "threshold_shift_V": -0.239, "largest_force_left_eV_per_angstrom": 0.075, "dopants": {"In": {"effective_coordination_number": 3.85, "oxygen_bond_angstrom": 2.069, "share_of_its_oxygens_on_Si": 0.25, "share_of_its_oxygens_on_Hf": 0.62}, "Po": {"effective_coordination_number": 3.83, "oxygen_bond_angstrom": 2.104, "share_of_its_oxygens_on_Si": 0.29, "share_of_its_oxygens_on_Hf": 0.62}}, "Si_O_Si_bridges": 43, "oxygens_on_one_Si": 10, "O_O_bonds": 0}, "structure_from_the_learned_potentials": {"cell_angstrom": [10.5, 10.5, 30.0], "elements": "O O Si O O O O O O Si Si O Si Si Si O O O Si O O O Si O O O Si Si O O Si O O O Si O Si O O Si O O O O O Si O Si O Si Si O O Si Si Si O O O O O Si O O O O Si Si O O O O Hf Hf O Hf O O Hf O Hf O O Hf Hf O Hf O Hf O O O O O O Hf O O O O O Hf O Hf O O Hf Hf O O Hf O O O O O O O O O Hf O O O O Hf O O Hf Hf Hf O O Hf O Hf Hf O O O O O Hf O In Po Po Po O O O O O O O Po O Po O O O O O In O O Po", "tags": "10000100011111010100010000011110100100011101110110011100100100010010101011121212111122212122221111112211112121212221212212112212111122222222112211111111111111111111111", "positions_angstrom": [[5.225, 4.256, 10.436], [2.27, 1.735, 8.684], [4.449, 5.534, 6.486], [8.019, 7.15, 5.494], [8.524, 3.012, 6.718], [10.069, 7.166, 10.356], [5.318, 6.712, 5.746], [0.569, 9.319, 8.934], [6.514, 10.289, 7.984], [2.883, 0.763, 9.844], [3.263, 7.118, 12.04], [5.838, 8.672, 10.053], [7.432, 3.336, 12.481], [3.847, 7.425, 14.992], [6.81, 8.898, 8.802], [9.364, 0.318, 16.031], [5.598, 1.404, 6.121], [8.315, 9.03, 9.415], [6.651, 0.181, 6.386], [6.735, 7.722, 7.692], [9.37, 0.597, 8.137], [5.376, 6.977, 14.932], [8.494, 4.187, 7.831], [1.124, 5.967, 8.609], [9.398, 8.479, 7.185], [2.342, 7.92, 7.463], [1.857, 1.486, 7.096], [9.839, 3.567, 10.461], [4.223, 1.38, 10.484], [2.934, 6.971, 13.641], [5.161, 4.851, 11.934], [7.057, 4.287, 8.531], [10.312, 8.454, 20.334], [2.818, 5.676, 6.392], [5.484, 4.293, 8.876], [8.183, 2.718, 13.754], [4.62, 2.615, 6.619], [8.17, 0.663, 5.949], [8.886, 5.684, 7.415], [5.426, 8.861, 11.615], [3.799, 8.641, 11.792], [6.382, 8.011, 12.567], [1.88, 10.378, 6.864], [2.298, 3.258, 14.589], [6.718, 1.482, 16.787], [0.804, 6.169, 10.2], [4.791, 5.529, 8.082], [0.375, 0.813, 11.578], [6.248, 2.316, 11.983], [1.972, 9.331, 8.098], [1.638, 6.504, 7.143], [8.442, 3.675, 11.26], [3.801, 9.071, 14.934], [3.783, 3.014, 13.937], [9.27, 1.555, 6.814], [6.573, 7.714, 6.072], [2.107, 6.671, 11.036], [0.367, 1.914, 6.537], [4.869, 4.063, 5.887], [6.593, 4.734, 12.687], [4.868, 2.918, 8.22], [9.285, 6.987, 6.532], [3.149, 9.836, 9.09], [4.005, 4.137, 12.811], [9.59, 3.572, 8.859], [6.321, 9.27, 5.599], [4.995, 1.322, 11.901], [9.541, 9.507, 8.441], [1.879, 0.47, 11.09], [3.066, 2.214, 6.299], [0.39, 4.731, 10.834], [0.346, 6.641, 6.141], [4.868, 4.798, 20.264], [7.819, 10.332, 17.343], [4.79, 2.909, 19.989], [3.153, 0.742, 22.969], [0.871, 8.923, 15.36], [8.403, 9.834, 22.49], [8.577, 4.568, 20.27], [6.652, 7.429, 24.503], [10.07, 7.275, 18.561], [7.022, 0.086, 19.311], [8.914, 5.522, 18.488], [7.048, 8.03, 14.467], [10.152, 5.99, 22.98], [3.149, 4.616, 24.454], [8.406, 3.325, 24.076], [3.016, 0.56, 20.851], [4.904, 8.577, 24.074], [2.96, 8.302, 20.011], [1.404, 7.106, 22.688], [4.901, 1.861, 22.683], [4.903, 7.108, 22.685], [3.151, 9.866, 24.437], [10.464, 4.649, 15.676], [8.585, 9.536, 20.259], [2.045, 0.607, 15.733], [5.642, 10.382, 12.1], [0.37, 8.23, 12.933], [3.104, 5.58, 20.928], [10.151, 7.428, 24.503], [3.153, 5.989, 22.98], [5.014, 8.075, 18.33], [1.523, 9.595, 20.246], [4.188, 5.468, 18.549], [10.15, 0.573, 20.861], [6.652, 5.992, 22.977], [3.372, 1.758, 19.269], [10.157, 2.176, 24.497], [1.141, 8.678, 18.11], [8.403, 8.58, 24.075], [6.934, 8.434, 20.758], [8.408, 4.584, 22.497], [1.407, 1.86, 22.678], [1.398, 9.832, 22.49], [4.476, 0.404, 18.251], [6.655, 9.872, 24.446], [1.55, 0.62, 18.768], [4.908, 9.833, 22.491], [10.158, 4.618, 24.454], [1.302, 4.819, 20.388], [3.153, 2.172, 24.503], [6.741, 5.356, 20.713], [10.207, 3.402, 20.742], [4.898, 4.582, 22.498], [4.902, 3.325, 24.078], [8.645, 2.981, 18.81], [6.653, 4.619, 24.448], [0.629, 10.325, 17.01], [3.186, 7.122, 18.282], [10.446, 1.953, 19.357], [1.817, 3.159, 19.379], [8.401, 7.109, 22.686], [10.155, 0.741, 22.97], [6.653, 2.178, 24.499], [1.403, 8.576, 24.075], [6.653, 0.743, 22.972], [3.155, 7.426, 24.506], [10.152, 9.87, 24.445], [8.404, 1.86, 22.684], [0.393, 2.524, 17.189], [9.552, 0.305, 18.46], [1.406, 3.325, 24.076], [1.403, 4.581, 22.495], [9.206, 3.974, 17.092], [5.307, 9.331, 19.866], [0.12, 6.88, 14.812], [1.916, 3.807, 16.534], [9.769, 10.218, 11.152], [8.238, 9.559, 13.558], [0.362, 0.919, 13.21], [4.616, 6.324, 11.69], [3.439, 2.441, 17.238], [4.92, 2.929, 15.064], [2.986, 6.887, 16.259], [9.162, 8.377, 11.872], [6.875, 9.274, 15.98], [4.808, 1.108, 16.254], [9.777, 7.28, 16.568], [8.694, 6.891, 14.086], [0.012, 2.182, 10.867], [1.344, 6.03, 18.732], [10.058, 5.902, 20.794], [8.938, 0.871, 14.106], [8.479, 8.543, 18.449], [3.872, 1.578, 13.099], [2.084, 9.941, 14.053]]}, "structure_after_r2SCAN": {"cell_angstrom": [10.5, 10.5, 30.0], "elements": "O O Si O O O O O O Si Si O Si Si Si O O O Si O O O Si O O O Si Si O O Si O O O Si O Si O O Si O O O O O Si O Si O Si Si O O Si Si Si O O O O O Si O O O O Si Si O O O O Hf Hf O Hf O O Hf O Hf O O Hf Hf O Hf O Hf O O O O O O Hf O O O O O Hf O Hf O O Hf Hf O O Hf O O O O O O O O O Hf O O O O Hf O O Hf Hf Hf O O Hf O Hf Hf O O O O O Hf O In Po Po Po O O O O O O O Po O Po O O O O O In O O Po", "tags": "10000100011111010100010000011110100100011101110110011100100100010010101011121212111122212122221111112211112121212221212212112212111122222222112211111111111111111111111", "positions_angstrom": [[5.237, 4.258, 10.437], [2.27, 1.735, 8.684], [4.449, 5.534, 6.486], [8.019, 7.15, 5.494], [8.524, 3.012, 6.718], [10.122, 7.211, 10.381], [5.318, 6.712, 5.746], [0.569, 9.319, 8.934], [6.514, 10.289, 7.984], [2.895, 0.765, 9.838], [3.296, 7.109, 12.065], [5.835, 8.644, 10.044], [7.455, 3.321, 12.476], [3.926, 7.472, 14.996], [6.81, 8.898, 8.802], [9.486, 0.334, 16.031], [5.598, 1.404, 6.121], [8.316, 9.036, 9.416], [6.651, 0.181, 6.386], [6.735, 7.722, 7.692], [9.37, 0.597, 8.137], [5.451, 7.01, 14.921], [8.494, 4.187, 7.831], [1.124, 5.967, 8.609], [9.398, 8.479, 7.185], [2.342, 7.92, 7.463], [1.857, 1.486, 7.096], [9.855, 3.579, 10.456], [4.24, 1.377, 10.478], [2.982, 6.978, 13.674], [5.19, 4.837, 11.939], [7.057, 4.287, 8.531], [10.468, 8.561, 20.391], [2.818, 5.676, 6.392], [5.484, 4.293, 8.876], [8.225, 2.725, 13.746], [4.62, 2.615, 6.619], [8.17, 0.663, 5.949], [8.886, 5.684, 7.415], [5.47, 8.839, 11.618], [3.842, 8.628, 11.818], [6.463, 8.023, 12.562], [1.88, 10.378, 6.864], [2.412, 3.286, 14.642], [6.833, 1.502, 16.799], [0.827, 6.187, 10.204], [4.791, 5.529, 8.082], [0.408, 0.844, 11.579], [6.27, 2.302, 11.983], [1.972, 9.331, 8.098], [1.638, 6.504, 7.143], [8.456, 3.662, 11.25], [3.88, 9.113, 14.886], [3.862, 2.984, 13.948], [9.27, 1.555, 6.814], [6.573, 7.714, 6.072], [2.137, 6.659, 11.06], [0.367, 1.914, 6.537], [4.869, 4.063, 5.887], [6.62, 4.716, 12.691], [4.868, 2.918, 8.22], [9.285, 6.987, 6.532], [3.149, 9.836, 9.09], [4.048, 4.099, 12.807], [9.59, 3.572, 8.859], [6.321, 9.27, 5.599], [5.019, 1.305, 11.89], [9.541, 9.507, 8.441], [1.904, 0.466, 11.095], [3.066, 2.214, 6.299], [0.385, 4.758, 10.836], [0.346, 6.641, 6.141], [5.049, 4.871, 20.287], [7.955, 10.368, 17.38], [4.956, 2.984, 20.017], [3.339, 0.879, 22.981], [0.992, 8.979, 15.385], [8.589, 9.97, 22.502], [8.754, 4.664, 20.305], [6.837, 7.566, 24.516], [10.237, 7.359, 18.643], [7.166, 0.159, 19.346], [9.07, 5.619, 18.527], [7.129, 8.07, 14.487], [10.338, 6.126, 22.992], [3.335, 4.752, 24.466], [8.592, 3.462, 24.089], [3.199, 0.657, 20.856], [5.09, 8.713, 24.086], [3.113, 8.404, 20.03], [1.59, 7.242, 22.7], [5.087, 1.997, 22.696], [5.089, 7.245, 22.698], [3.336, 10.003, 24.449], [10.67, 4.764, 15.749], [8.733, 9.632, 20.313], [2.182, 0.678, 15.716], [5.676, 10.37, 12.077], [0.454, 8.327, 12.953], [3.29, 5.699, 20.922], [10.337, 7.565, 24.515], [3.339, 6.126, 22.992], [5.191, 8.107, 18.402], [1.682, 9.703, 20.274], [4.354, 5.489, 18.545], [10.322, 0.684, 20.868], [6.838, 6.129, 22.99], [3.546, 1.842, 19.27], [10.342, 2.312, 24.509], [1.26, 8.794, 18.148], [8.589, 8.716, 24.087], [7.093, 8.522, 20.814], [8.594, 4.721, 22.51], [1.593, 1.996, 22.69], [1.584, 9.968, 22.502], [4.609, 0.422, 18.281], [6.841, 10.008, 24.458], [1.709, 0.722, 18.778], [5.094, 9.969, 22.503], [10.343, 4.754, 24.467], [1.487, 4.91, 20.403], [3.339, 2.309, 24.516], [6.912, 5.452, 20.713], [10.396, 3.503, 20.758], [5.084, 4.718, 22.51], [5.088, 3.462, 24.091], [8.804, 3.081, 18.85], [6.839, 4.755, 24.46], [0.768, 10.415, 17.032], [3.378, 7.166, 18.33], [10.602, 2.054, 19.373], [1.994, 3.258, 19.361], [8.587, 7.245, 22.698], [10.341, 0.877, 22.983], [6.839, 2.315, 24.512], [1.589, 8.712, 24.087], [6.839, 0.88, 22.984], [3.341, 7.562, 24.518], [10.338, 10.006, 24.458], [8.59, 1.996, 22.696], [0.528, 2.582, 17.184], [9.698, 0.42, 18.456], [1.591, 3.461, 24.088], [1.589, 4.717, 22.507], [9.329, 4.095, 17.122], [5.457, 9.393, 19.924], [0.216, 6.948, 14.888], [2.066, 3.831, 16.575], [9.782, 10.271, 11.147], [8.281, 9.597, 13.559], [0.414, 0.934, 13.211], [4.652, 6.317, 11.727], [3.624, 2.499, 17.244], [5.041, 2.864, 15.024], [3.108, 6.961, 16.301], [9.255, 8.435, 11.906], [6.984, 9.293, 16.022], [4.944, 1.107, 16.284], [9.936, 7.325, 16.642], [8.779, 6.94, 14.192], [0.073, 2.218, 10.865], [1.515, 6.105, 18.738], [10.245, 6.009, 20.786], [9.0, 0.896, 14.13], [8.643, 8.63, 18.502], [3.901, 1.546, 13.1], [2.151, 9.994, 14.061]]}, "run_times": ["melt and quench of 2 cells with the learned potential PET-MAD, 64 runs (167 atoms): 2,156 to 4,934 s each on 4 vCPUs (AMD EPYC, Intel Xeon).", "r²SCAN relaxation, 125 runs (167 atoms): 555 to 2,486 s each on 16 vCPUs (AMD EPYC, Intel Xeon).", "HSE06 single point, 4 runs (167 atoms): 668 to 1,699 s each on 16 vCPUs (AMD EPYC, Intel Xeon)."]}